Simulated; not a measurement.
{"formula": "KAgB2Br8", "space_group": "R-3", "property": "orbital make-up of the electronic states", "method": {"name": "r²SCAN+rVV10, with Löwdin's projections of the states", "program": "our DFT code", "known_error": "In our tests on 61 crystals, our DFT code and VASP agreed within 0.05 eV on a centre and 1 point on a share nine times in ten, but another choice of orbitals often changes a share by 10 to 60% of itself, and typically moves a centre by 0.1 eV, or by 0.3 for an early metal's d and 0.7 for a metal's p."}, "notes": ["Our DFT code projects the states on free atoms' orbitals, made orthogonal by Löwdin's method, and our own script averages over energy, so counts and shares are approximate.", "A shell's centre is the mean energy of the middle 80% of its filled states, over all its element's atoms, and its marks are the means around their 10% and 90% points. Its count includes its share of the bonds, so a formally empty shell has one too.", "Energies are from the valence-band top, and states are counted down to −12 eV, or −17 for K 3p, B 2p and Br 4p. A shell may have gaps between its marks, so its centre is a mean and needn't be a level. Weight in a distant band can pull a mark far out, and the centre too.", "The shares of the highest filled and the lowest empty state are means over any states that are degenerate with them. Those within 0.3 eV can differ, since a flatter band nearby can outweigh that state.", "These states are calculated without spin–orbit coupling, which would split Br 4p.", "The remaining notes are on the crystal's structure and ground state.", "r²SCAN+rVV10 puts Cu's and Ag's filled d levels too high, so such a compound's gap is typically 1 to 2 eV too narrow, and can close."], "caution": "Some of these results are doubtful; see the notes after them.", "structure": {"cell": {"a": 6.343, "c": 27.461}, "sites": [["K", "3a", 0, 0, 0], ["Ag", "3b", 0, 0, 0.5], ["B", "6c", 0, 0, 0.2528], ["Br", "6c", 0, 0, 0.326], ["Br", "18f", 0.0211, 0.313, 0.7713]], "relaxed_in": "r²SCAN+rVV10", "starting_structure": "a calculated one from the Alexandria database"}, "values": {"filled_shells": {"K 3p": {"electrons_per_atom": 6.0, "centre_eV": -12.66, "lower_mark_eV": -12.7, "upper_mark_eV": -12.6}, "Ag 4d": {"electrons_per_atom": 9.9, "centre_eV": -2.02, "lower_mark_eV": -3.1, "upper_mark_eV": -0.5}, "B 2p": {"electrons_per_atom": 2.2, "centre_eV": null, "lower_mark_eV": null, "upper_mark_eV": -3.3}, "Br 4p": {"electrons_per_atom": 5.2, "centre_eV": -2.16, "lower_mark_eV": -5.0, "upper_mark_eV": -0.5}}, "shares_within_0.3_eV_of_the_valence_band_top_percent": {"Br 4p": 72, "Ag 4d": 26, "the rest": 1}, "shares_within_0.3_eV_of_the_conduction_band_bottom_percent": {"Br 4p": 16, "B 2p": 6, "the rest": 77}, "shares_of_the_highest_filled_state_percent": {"Br 4p": 72, "Ag 4d": 27, "the rest": 1}, "shares_of_the_lowest_empty_state_percent": {"Br 4p": 13, "B 2p": 1, "the rest": 87}}, "ground_state": {"method": "r²SCAN+rVV10", "program": "our DFT code", "energy_above_hull_meV_per_atom": 14, "magnetic_order": "none"}, "notes_on_the_results": {"notes": ["Part of B 2p lies far down, among the s bands, which pull its lower mark down to −14.6 eV, and can pull its centre too, which comes out at −6.82 eV, so neither is given as a value.", "The highest energy at which K 3p holds most of the states is −12.60 eV, and the next band begins 5.40 eV above that.", "The rest of the states lies in shells that aren't named, such as most elements' outer s, or in no orbital, as between the atoms. At the conduction-band bottom it is so large that the named shells are a poor description. Most metals' empty p shells aren't projected on, so their neighbours' counts and shares take in part of that weight."]}, "run_times": {"this_property": ["Our DFT code, r²SCAN+rVV10 single point with density of states (12 atoms, 5×5×5 k-mesh, 11×11×11 k-mesh for the density of states): 43 s on 16 vCPUs (Intel Xeon)."]}}